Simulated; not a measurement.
{"formula": "Sr5Al2Bi6", "space_group": "Pbam", "property": "relaxed structure and formation energy", "method": {"name": "r²SCAN+rVV10", "program": "our DFT code"}, "notes": ["A learned potential took the relaxation's first steps, and DFT finished it. No distortion of lower symmetry was looked for, except any that an order of spins or orbitals brings, so the crystal may be unstable against one.", "The hull is built from a list of measured and predicted phases of these elements, in the same method. Most of those were relaxed by a learned potential and then loosely by DFT, which in a few left the potential's cell as it was.", "Without spin–orbit coupling, which lowers free atoms of Tl, Pb, Bi and Po, the cohesive energy is too high.", "A label such as Sr1 counts that element's sites, in the structure's order.", "The formation energy is relative to fcc Sr (ferromagnetic in r²SCAN+rVV10, unlike the real metal; the moments lower that metal by about 8 meV per Sr atom), fcc Al and rhombohedral Bi.", "Without spin–orbit coupling, the gap in r²SCAN+rVV10 of a compound of Pb, Bi or Po can be far wider than the real one, as it is in PbTe and Bi₂Te₃."], "caution": "Some of these results are doubtful; see the notes after them.", "structure": {"cell": {"a": 12.859, "b": 14.832, "c": 4.69}, "sites": [["Sr", "2a", 0, 0, 0], ["Sr", "4g", 0.0919, 0.2479, 0], ["Sr", "4g", 0.1688, 0.5188, 0], ["Al", "4h", 0.1728, 0.7095, 0.5], ["Bi", "4g", 0.1622, 0.8177, 0], ["Bi", "4h", 0.0184, 0.3988, 0.5], ["Bi", "4h", 0.1579, 0.093, 0.5]], "relaxed_in": "r²SCAN+rVV10", "before_relaxation": {"source": "a calculated one from the Alexandria database", "space_group": "Pbam", "cell": {"a": 13.03, "b": 15.045, "c": 4.74}, "sites": [["Sr", "2a", 0, 0, 0], ["Sr", "4g", 0.093, 0.2477, 0], ["Sr", "4g", 0.1683, 0.5202, 0], ["Al", "4h", 0.1729, 0.709, 0.5], ["Bi", "4g", 0.1615, 0.8174, 0], ["Bi", "4h", 0.0178, 0.3985, 0.5], ["Bi", "4h", 0.1573, 0.0923, 0.5]]}}, "values": {"formation_energy_eV_per_atom": -0.824, "energy_above_hull_meV_per_atom": 0, "cohesive_energy_eV_per_atom": 3.32, "band_gap_eV": 0.08, "gap_is_direct": true, "least_direct_gap_eV": 0.08, "density_g_per_cm3": 6.48, "volume_Å3_per_atom": 34.41, "magnetic_order": "none", "formation_energy_with_spin_orbit_eV_per_atom": -0.808, "band_gap_with_spin_orbit_eV": 0.0, "states_at_fermi_level_with_spin_orbit_per_eV_per_atom": null, "dimensions_of_bonding": 3, "is_polar": false, "nearest_neighbours_Å": {"Al–Bi": 2.78, "Sr–Bi": 3.33}, "neighbours": {"Sr1": "6 Bi (4 at 3.40 and 2 at 3.41 Å) and 2 Sr at 3.86 Å", "Sr2": "6 Bi at 3.33 to 3.41 Å, 1 Sr at 3.86 Å and 2 Al at 3.87 Å", "Sr3": "7 Bi at 3.42 to 3.69 Å and 2 Al at 3.68 Å", "Al": "4 Bi (1 at 2.78, 2 at 2.84 and 1 at 2.94 Å) and 4 Sr (2 at 3.68 and 2 at 3.87 Å)", "Bi1": "2 Al at 2.84 Å (111° apart) and 4 Sr (1 at 3.33, 2 at 3.41 and 1 at 3.69 Å)", "Bi2": "1 Al at 2.94 Å, 1 Bi at 3.04 Å and 6 Sr (2 at 3.38, 2 at 3.52 and 2 at 3.58 Å)", "Bi3": "1 Al at 2.78 Å and 6 Sr (2 at 3.39, 2 at 3.40 and 2 at 3.42 Å)"}, "lowest_mixture_of_other_formulas": [{"formula": "Sr3AlBi3", "space_group": "Cmce", "share_of_atoms": 0.718, "formation_energy_eV_per_atom": -0.906, "structure_is_by_analogy": true}, {"formula": "SrBi2", "space_group": "P2_1/m", "share_of_atoms": 0.231, "formation_energy_eV_per_atom": -0.726, "structure_is_by_analogy": true}, {"formula": "Al", "share_of_atoms": 0.051}], "energy_above_that_mixture_meV_per_atom": -6}, "notes_on_the_results": {"notes": ["The values with spin–orbit coupling rest on a further run, with no atom moved. All the others leave it out. In our tests on six compounds, our DFT code and VASP differed by 0.01 eV per atom on average in the coupling's effect on the formation energy. Its states at the Fermi level have no value with spin–orbit coupling, since the mesh of k-points doesn't resolve so few.", "With a gap as narrow as this crystal's, r²SCAN+rVV10 can put the wrong valley lowest, as it does in Ge.", "Another structure of this formula, one built by analogy with a form of Sr₅In₂Bi₆, in space group Pbam too, lies 4 meV per atom above the crystal, which counts as a tie, and has nearly the same volume.", "No moments survive from a start with parallel spins.", "The band gap is direct, at a point near k = (0, 0.42, 0). Here k is in the reciprocal axes of the conventional cell.", "With spin–orbit coupling any gap is at most 0.03 eV."], "on_the_method": {"known_error": "On compounds with a large volume per atom in our tests, it missed measured formation enthalpies by 0.06 eV per atom and volumes by 1.7% on average. Its competing phases and elements may have used any of our builds. Put on one zero, their energies agreed within 0.13 meV per atom in nine of ten, but about one magnetic run in fifty ended in another state."}}, "run_times": {"relaxation_and_ground_state": ["The learned potential PET-MAD, first guess at the structure, which DFT may not use (26 atoms): 13 s on 4 vCPUs (AMD EPYC).", "Our DFT code, r²SCAN+rVV10 single point, 3 runs (26 atoms): from 14 s (12 k-points, spin-polarised) to 26 s (60 k-points) on 16 vCPUs, summing to 54 s.", "Our DFT code, r²SCAN+rVV10 single point, 2 runs (26 atoms, 12 k-points): 29 s (light settings) and 33 s on 4 vCPUs (Intel Xeon).", "Our DFT code, r²SCAN+rVV10 relaxation (26 atoms, 24 k-points, 8 steps): 45 s on 16 vCPUs (Intel Xeon).", "Our DFT code, r²SCAN+rVV10 single point with band energies, 4 runs (26 atoms, 32 k-points): from 14 s (bands at 8 k-points) to 64 s (bands at 66 k-points) on 16 vCPUs, summing to 2.3 min.", "Our DFT code, r²SCAN+rVV10+SOC single point with band energies (26 atoms, 12 k-points, bands at 12 k-points): 44 s on 16 vCPUs (Intel Xeon).", "Our DFT code, r²SCAN+rVV10+SOC single point with density of states (26 atoms, 24 k-points, 192-point k-mesh for the density of states): 20 min on 16 vCPUs (Intel Xeon).", "Together these used 6.6 vCPU-hours."]}}